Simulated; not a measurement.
{"material": "amorphous SiO₂/largely crystalline HfO₂ with an oxide layer of 75% Ti and 25% Pm", "family": "dipole layers between amorphous silica and largely crystalline hafnia", "design": {"dopant": "Ti", "codopant": "Pm", "share": 25}, "added_cations_1e14_per_cm2": {"Pm": 1.81, "Ti": 5.44}, "method": "Learned potentials made this structure. NEP89 quenched the two films, and PET-MAD relaxed them, and then, with every mass set to 25 u, melted the middle of the stack at 5000 K, held it at 3200 K for 4.5 ps, cooled it to 1400 K in 9 ps and then to 100 K, and relaxed it. r²SCAN in our DFT code at 500 eV (PAW, Γ point, dipole correction) then relaxed it for up to 12 steps, towards 0.12 eV/Å. Atoms tagged 0 stayed where the potentials put them, and those tagged 2 moved as one body. The undoped stacks' and crystalline oxides' values were calculated beforehand in our DFT code, with the same PAW files. A threshold shift is the vacuum step of a blank, which is the same stack with a layer of HfO₂, less this stack's. The learned potential is poor for open 4f shells, so it melted La in place of Pm, and only the DFT relaxation tells the two apart. There Pm is trivalent, with its 4f electrons held in the core, so their levels are left out of the gap.", "check_against_measurements": "This method missed its check: for six elements, differences between mean shifts were 0.32 V off, where 0.25 was allowed and predicting no change gives 0.44. That supports a large change's direction, and not its size. The other quantities are unchecked. No measured shift was compared for Pm. Measured with Ti alone, in other stacks: about +0.25 V for 1 nm of its oxide (Maeng et al., Applied Physics Letters 96, 082905, 2010).", "limits": "There is no silicon channel, gate metal or fixed charge, and the layer was put at the interface by hand. The potentials have no explicit long-range electrostatics. PET-MAD's energies favour large dipoles more than r²SCAN's do, so it probably exaggerates differences between layers. The slab's free faces can set its gap. The melt's height is fixed by an assumed volume for each oxide, which the added thickness mostly repeats.", "note": "This is one small glass. Its step scatters from glass to glass by 0.6 to 1.2 V, depending on the layer, so only the mean of many is a prediction. A state's shares are as our DFT code divides it among the atoms, and another division would give other shares.", "caution": "Some of these results are doubtful; see the notes after them.", "zero_of_the_shifts": "The blank only adds HfO₂ to HfO₂, which should shift nothing, yet its vacuum step lies 0.26 ± 0.05 V from that of the stack with no layer, for an unknown cause. So the zero of these shifts is unsure by about that much, and those from the blank were mostly more negative than the measured ones. This layer's mean shift is negative from the blank and positive from the stack with no layer, so the calculation doesn't show which way it moves a threshold.", "threshold_shift_of_all_cells_V": {"mean": -0.133, "standard_error": 0.073, "cells": 127, "mean_from_the_stack_with_no_layer": 0.135}, "r2SCAN": {"vacuum_step_hafnia_less_silica_eV": 0.087, "slab_gap_eV": 2.805, "highest_filled_state_shares": {"O": 0.93, "Si": 0.0, "Hf": 0.06, "Ti": 0.0, "Pm": 0.01}, "lowest_empty_state_shares": {"O": 0.21, "Si": 0.01, "Hf": 0.02, "Ti": 0.76, "Pm": 0.0}, "threshold_shift_V": -1.783, "largest_force_left_eV_per_angstrom": 0.087, "dopants": {"Pm": {"effective_coordination_number": 4.57, "oxygen_bond_angstrom": 2.317, "share_of_its_oxygens_on_Si": 0.3, "share_of_its_oxygens_on_Hf": 0.7}, "Ti": {"effective_coordination_number": 4.54, "oxygen_bond_angstrom": 1.886, "share_of_its_oxygens_on_Si": 0.27, "share_of_its_oxygens_on_Hf": 0.64}}, "Si_O_Si_bridges": 43, "oxygens_on_one_Si": 10, "O_O_bonds": 0}, "structure_from_the_learned_potentials": {"cell_angstrom": [10.5, 10.5, 29.0], "elements": "O O O O O Si Si O O O O O O O Si O O Si O O O Si Si Si Si O O Si O O O Si O Si O O O O O O O Si O O O Si O Si O O Si Si O O Si O Si O O Si Si O O O Si O Si O O Si O Si O O O O Hf Hf O Hf Hf O O O O O O O O Hf O O Hf Hf O Hf O Hf Hf O O O Hf O Hf Hf O Hf O Hf O O O O Hf O Hf Hf O Hf O Hf O Hf O O O O O O O O O O O O O O O Hf Hf Hf O O Ti O Ti O Ti O O O Pm Ti O O O O O O Ti O Ti O O O Pm", "tags": "00010000110000011110000101110100111110010010011010111110110100111001111021121221221111122221212221111121122211212212122211121112221211222121211211111111111111111111111", "positions_angstrom": [[8.595, 2.858, 5.184], [7.49, 2.323, 7.495], [4.572, 2.184, 7.779], [6.861, 5.831, 16.769], [8.938, 7.068, 8.436], [7.246, 3.088, 6.086], [4.482, 1.883, 6.19], [7.182, 4.684, 6.368], [3.006, 4.53, 15.627], [5.194, 10.156, 9.066], [0.291, 10.341, 7.849], [3.583, 8.041, 5.732], [9.866, 8.601, 6.143], [5.073, 6.066, 6.297], [10.054, 2.414, 5.787], [9.751, 4.038, 11.928], [1.696, 4.168, 12.438], [4.804, 1.272, 9.119], [3.288, 0.828, 9.8], [5.875, 2.416, 5.506], [7.478, 7.368, 6.334], [3.532, 6.531, 6.337], [8.811, 2.454, 8.417], [7.201, 6.011, 15.247], [6.568, 6.095, 6.871], [8.873, 3.708, 9.398], [2.993, 6.468, 11.792], [4.589, 0.81, 13.654], [2.935, 6.519, 7.857], [3.036, 4.485, 10.03], [10.207, 0.818, 5.449], [3.209, 9.513, 6.32], [5.791, 2.825, 15.15], [10.285, 7.726, 12.855], [5.823, 8.542, 13.335], [8.162, 4.781, 14.834], [9.026, 1.16, 9.324], [2.65, 5.409, 5.523], [6.499, 6.269, 8.492], [5.889, 1.923, 10.074], [4.184, 0.282, 5.945], [2.167, 3.931, 6.064], [1.421, 6.37, 9.724], [8.343, 9.506, 7.961], [10.048, 2.59, 7.397], [7.703, 6.71, 9.508], [5.695, 1.412, 12.617], [9.527, 10.202, 8.859], [7.934, 5.584, 10.679], [0.786, 3.398, 5.36], [3.01, 4.841, 11.655], [2.046, 7.408, 10.851], [9.643, 9.421, 10.246], [3.012, 8.631, 10.354], [0.202, 4.549, 13.141], [2.064, 4.099, 7.698], [3.633, 9.72, 9.369], [4.268, 4.262, 12.421], [1.741, 9.798, 5.725], [8.493, 4.059, 10.934], [8.673, 8.107, 7.167], [3.147, 9.31, 7.922], [10.479, 6.152, 13.174], [8.832, 8.173, 12.278], [8.253, 9.108, 11.096], [3.262, 2.797, 5.659], [2.335, 5.307, 8.769], [7.3, 8.097, 10.25], [7.509, 0.046, 11.34], [6.735, 1.495, 11.417], [2.573, 9.807, 19.781], [0.245, 10.005, 6.259], [3.978, 2.754, 23.749], [7.382, 3.077, 17.162], [5.245, 2.618, 20.158], [1.537, 2.753, 23.81], [9.355, 1.065, 19.704], [2.686, 4.503, 23.384], [9.186, 8.002, 21.795], [6.693, 1.433, 16.225], [0.098, 6.252, 22.285], [9.227, 9.758, 23.745], [4.968, 4.46, 18.307], [2.208, 4.953, 18.034], [8.814, 1.761, 15.537], [4.958, 6.248, 20.208], [5.453, 0.221, 14.905], [9.226, 2.757, 23.748], [6.785, 2.755, 23.802], [2.685, 1.002, 23.383], [6.466, 1.005, 21.984], [9.972, 8.335, 17.834], [7.932, 4.504, 23.376], [3.426, 4.68, 19.71], [1.537, 9.751, 23.808], [0.1, 2.754, 22.279], [9.189, 1.011, 21.791], [1.231, 9.828, 18.168], [3.856, 1.008, 19.496], [2.732, 0.699, 17.72], [7.608, 2.854, 11.573], [7.998, 2.537, 19.629], [2.685, 8.001, 23.385], [5.143, 9.87, 20.099], [2.191, 6.345, 16.543], [5.348, 6.255, 22.275], [6.462, 4.505, 21.985], [7.933, 8.004, 23.377], [2.249, 7.976, 17.822], [4.414, 3.936, 14.424], [3.938, 1.005, 21.797], [10.489, 9.702, 20.086], [6.786, 6.255, 23.801], [3.979, 9.757, 23.755], [9.194, 8.111, 19.652], [3.937, 8.009, 21.798], [3.461, 7.961, 19.715], [7.935, 1.005, 23.375], [1.214, 1.004, 21.993], [0.101, 9.752, 22.278], [9.948, 6.237, 20.009], [9.289, 4.361, 19.562], [5.65, 1.141, 18.034], [5.348, 2.754, 22.276], [0.254, 0.876, 13.369], [0.301, 6.571, 16.029], [10.466, 2.839, 20.188], [1.212, 4.505, 21.998], [1.539, 6.252, 23.816], [3.981, 6.255, 23.752], [10.445, 8.582, 14.2], [6.786, 9.755, 23.803], [8.192, 10.094, 14.186], [0.092, 1.053, 18.164], [9.183, 4.511, 21.793], [3.935, 4.509, 21.795], [9.227, 6.254, 23.756], [3.544, 2.066, 14.0], [1.214, 7.999, 21.996], [6.367, 9.513, 18.493], [5.347, 9.756, 22.279], [6.059, 6.248, 18.478], [7.345, 4.869, 19.319], [6.464, 8.006, 21.986], [9.039, 3.595, 15.91], [2.433, 6.361, 20.143], [6.429, 3.213, 18.825], [5.474, 8.008, 15.73], [4.704, 7.397, 14.297], [0.039, 3.795, 14.571], [7.16, 9.924, 16.65], [5.777, 5.778, 14.369], [2.024, 1.328, 12.24], [9.787, 0.241, 14.71], [4.932, 7.981, 18.275], [8.013, 10.059, 19.481], [2.753, 2.738, 19.461], [7.393, 7.71, 18.941], [0.144, 9.901, 16.13], [3.028, 7.152, 14.884], [9.835, 8.041, 15.964], [9.859, 3.998, 17.509], [6.731, 9.136, 14.806], [0.926, 8.112, 11.755], [3.548, 10.349, 12.883], [8.046, 7.469, 15.157], [1.669, 2.804, 17.371]]}, "structure_after_r2SCAN": {"cell_angstrom": [10.5, 10.5, 29.0], "elements": "O O O O O Si Si O O O O O O O Si O O Si O O O Si Si Si Si O O Si O O O Si O Si O O O O O O O Si O O O Si O Si O O Si Si O O Si O Si O O Si Si O O O Si O Si O O Si O Si O O O O Hf Hf O Hf Hf O O O O O O O O Hf O O Hf Hf O Hf O Hf Hf O O O Hf O Hf Hf O Hf O Hf O O O O Hf O Hf Hf O Hf O Hf O Hf O O O O O O O O O O O O O O O Hf Hf Hf O O Ti O Ti O Ti O O O Pm Ti O O O O O O Ti O Ti O O O Pm", "tags": "00010000110000011110000101110100111110010010011010111110110100111001111021121221221111122221212221111121122211212212122211121112221211222121211211111111111111111111111", "positions_angstrom": [[8.595, 2.858, 5.184], [7.49, 2.323, 7.495], [4.572, 2.184, 7.779], [7.15, 6.029, 16.602], [8.938, 7.068, 8.436], [7.246, 3.088, 6.086], [4.482, 1.883, 6.19], [7.182, 4.684, 6.368], [3.351, 4.585, 15.665], [5.27, 10.167, 8.94], [0.291, 10.341, 7.849], [3.583, 8.041, 5.732], [9.866, 8.601, 6.143], [5.073, 6.066, 6.297], [10.054, 2.414, 5.787], [9.873, 4.164, 11.889], [1.861, 4.172, 12.309], [4.908, 1.276, 9.102], [3.431, 0.814, 9.862], [5.875, 2.416, 5.506], [7.478, 7.368, 6.334], [3.532, 6.531, 6.337], [8.811, 2.454, 8.417], [7.598, 6.22, 15.111], [6.568, 6.095, 6.871], [8.933, 3.719, 9.378], [3.092, 6.498, 11.734], [4.83, 0.931, 13.726], [2.935, 6.519, 7.857], [3.16, 4.524, 9.968], [10.207, 0.818, 5.449], [3.209, 9.513, 6.32], [6.157, 3.06, 15.051], [10.47, 7.808, 12.78], [6.224, 8.786, 13.229], [8.614, 5.027, 14.748], [9.021, 1.158, 9.314], [2.65, 5.409, 5.523], [6.499, 6.269, 8.492], [6.03, 1.918, 10.016], [4.184, 0.282, 5.945], [2.167, 3.931, 6.064], [1.446, 6.359, 9.723], [8.343, 9.506, 7.961], [10.048, 2.59, 7.397], [7.71, 6.708, 9.512], [5.807, 1.488, 12.546], [9.527, 10.202, 8.859], [7.959, 5.576, 10.659], [0.786, 3.398, 5.36], [3.177, 4.89, 11.589], [2.151, 7.423, 10.792], [9.661, 9.393, 10.215], [3.205, 8.579, 10.305], [0.406, 4.633, 13.053], [2.064, 4.099, 7.698], [3.735, 9.717, 9.338], [4.446, 4.332, 12.35], [1.741, 9.798, 5.725], [8.6, 4.09, 10.926], [8.673, 8.107, 7.167], [3.147, 9.31, 7.922], [10.756, 6.245, 13.094], [8.961, 8.147, 12.264], [8.306, 9.083, 11.119], [3.262, 2.797, 5.659], [2.335, 5.307, 8.769], [7.325, 8.082, 10.283], [7.589, 0.039, 11.311], [6.875, 1.507, 11.38], [3.126, 10.143, 19.606], [0.245, 10.005, 6.259], [4.551, 3.097, 23.624], [7.853, 3.345, 17.002], [5.827, 2.914, 20.033], [2.11, 3.096, 23.685], [9.927, 1.39, 19.573], [3.259, 4.846, 23.259], [9.759, 8.345, 21.67], [7.118, 1.683, 16.099], [0.671, 6.595, 22.16], [9.8, 10.101, 23.621], [5.482, 4.78, 18.252], [2.644, 5.277, 18.012], [9.187, 1.96, 15.408], [5.511, 6.595, 20.086], [5.81, 0.422, 14.911], [9.799, 3.1, 23.623], [7.358, 3.098, 23.678], [3.258, 1.346, 23.258], [7.039, 1.348, 21.86], [10.539, 8.695, 17.718], [8.505, 4.847, 23.252], [3.946, 5.024, 19.62], [2.11, 10.094, 23.684], [0.672, 3.097, 22.155], [9.762, 1.354, 21.667], [1.793, 10.158, 18.006], [4.408, 1.336, 19.345], [3.258, 1.066, 17.566], [7.77, 2.846, 11.552], [8.567, 2.864, 19.468], [3.258, 8.344, 23.261], [5.685, 10.188, 19.99], [2.625, 6.591, 16.486], [5.921, 6.598, 22.15], [7.035, 4.848, 21.861], [8.506, 8.347, 23.253], [2.793, 8.275, 17.638], [4.734, 4.133, 14.379], [4.511, 1.348, 21.673], [11.066, 10.048, 19.953], [7.359, 6.598, 23.676], [4.552, 10.1, 23.63], [9.762, 8.452, 19.53], [4.51, 8.352, 21.674], [4.041, 8.311, 19.603], [8.508, 1.348, 23.25], [1.787, 1.347, 21.869], [0.674, 10.095, 22.154], [10.498, 6.572, 19.87], [9.849, 4.691, 19.449], [6.158, 1.415, 17.926], [5.921, 3.097, 22.152], [0.569, 1.113, 13.168], [0.74, 6.856, 15.959], [11.039, 3.165, 20.04], [1.785, 4.848, 21.873], [2.112, 6.595, 23.691], [4.554, 6.598, 23.627], [10.725, 8.752, 14.048], [7.36, 10.098, 23.678], [8.532, 10.328, 14.023], [0.615, 1.351, 17.986], [9.756, 4.854, 21.668], [4.508, 4.852, 21.671], [9.8, 6.597, 23.632], [3.849, 2.243, 14.038], [1.787, 8.342, 21.872], [6.929, 9.822, 18.408], [5.92, 10.099, 22.155], [6.608, 6.576, 18.374], [7.91, 5.19, 19.158], [7.037, 8.349, 21.862], [9.448, 3.803, 15.857], [2.995, 6.738, 20.037], [6.97, 3.537, 18.719], [5.83, 8.215, 15.607], [5.118, 7.591, 14.166], [0.383, 3.904, 14.487], [7.627, 10.164, 16.524], [6.197, 5.988, 14.186], [2.442, 1.563, 12.274], [10.144, 0.491, 14.544], [5.502, 8.318, 18.154], [8.581, 10.372, 19.379], [3.315, 3.058, 19.37], [7.991, 8.012, 18.746], [0.595, 10.163, 15.905], [3.468, 7.131, 14.723], [10.267, 8.323, 15.87], [10.366, 4.239, 17.403], [7.132, 9.352, 14.723], [1.038, 8.204, 11.615], [3.739, 10.455, 13.058], [8.416, 7.698, 15.086], [2.152, 3.132, 17.373]]}, "notes_on_the_results": {"known_limit": "Where our DFT code holds a lanthanide's 4f shell in the core, it uses pslibrary's PAW files with an added f projector. That projector was set by agreement with VASP, so a repeat in VASP isn't wholly independent. "}, "run_times": ["melt and quench of 2 cells with the learned potential PET-MAD, 64 runs (167 atoms): 2,032 to 8,424 s each on 4 vCPUs (AMD EPYC, Intel Xeon).", "r²SCAN relaxation in our DFT code, 128 runs (167 atoms): 123 to 1,285 s each on 16 vCPUs (AMD EPYC, Intel Xeon).", "HSE06 single point in our DFT code, 4 runs (167 atoms): 502 to 1,219 s each on 16 vCPUs (AMD EPYC, Intel Xeon)."]}